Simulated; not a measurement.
{"formula": "Ga2GeSe", "space_group": "I-42d", "property": "point defect", "of": {"defect": "N on Se's site"}, "method": {"name": "r²SCAN supercell at one k-point, searched from several starting structures in PBEsol, corrected for its size, and set against HSE06's band edges", "program": "VASP 6.6.1, with our DFT code for the band edges and the permittivity, and pydefect 0.10.1 for the correction", "known_error": "Twenty-four acceptors' levels were 0.26 eV from measured ones on average, and mostly too deep; formation energies were 0.5 eV off for Schottky and Frenkel pairs, nearly all in halides, and a like calculation of neutral oxygen vacancies was 0.8 eV off."}, "notes": ["Charges from +1 to −1 were calculated, in a supercell of 48 atoms whose images lie 10.7 Å apart. There, at one mean-value k-point, away from Γ, VASP relaxed eight defect structures with PBEsol, and then, with r²SCAN, the best at each charge that the defect held. A relaxation stops, often at its first step in the second functional, once it is predicted to gain under 4 meV more in the first or 8 meV in the second, and that gain is counted. One that runs out of steps may have up to 50 meV left. The size correction (after Kumagai and Oba) uses a static permittivity of 15.5 to 16.4 by axis.", "N₂ is taken as no richer than at 1000 K and 1 bar, and all else is at 0 K.", "Only the nearest neighbours are listed, so longer bonds may be left out."], "caution": "Some of these results are doubtful; see the notes after them.", "structure": {"cell": {"a": 5.728, "c": 11.579}, "sites": [["Ga", "8d", 0.2283, 0.25, 0.125], ["Ge", "4a", 0, 0, 0], ["Se", "4b", 0, 0, 0.5]], "relaxed_in": "r²SCAN", "starting_structure": "a calculated one from the Alexandria database"}, "values": {"host_band_gap_eV": 1.2, "stable_charges": [0, -1], "transition_levels": [{"charges": "0/-1", "above_valence_band_eV": 0.03, "below_conduction_band_eV": 1.17, "kind": "shallow acceptor"}], "formation_energy_with_fermi_level_at_valence_band_top_eV": {"0": 2.19, "-1": 2.23}, "formation_energy_with_fermi_level_in_mid_gap_eV": 1.63, "growth_for_these_energies": {"favours_the_defect": "most", "chemical_potentials_from_elements_at_0_K_eV": {"N": -1.31, "Se": -1.41}, "in_equilibrium_with": ["elemental Ga", "elemental Ge", "solid GaN from the Materials Project"]}}, "ground_state": {"method": "r²SCAN", "program": "our DFT code", "energy_above_hull_meV_per_atom": 0, "magnetic_order": "none"}, "notes_on_the_results": {"notes": ["Aligned by the mean electrostatic potential, HSE06's valence-band top lies 0.15 eV below r²SCAN's, and its conduction-band bottom 0.22 eV above r²SCAN's, whose gap is 0.83 eV with the supercell's settings. Unless it is said below, a deep level stays put while those edges move, so its depth changes by that edge's shift.", "The level (0/−1) is shallow: no deeper state of its hole was found by a search that began in PBEsol, and a hydrogen-like model with a calculated band mass of 0.55 free-electron masses binds it by roughly 0.03 eV.", "At a charge of −1, it has 4 Ga at 2.07 Å, where Se had 4 Ga at 2.56 Å.", "With the Fermi level at the valence-band top, the formation energy is 4.60 eV at a charge of +1. By these runs that charge is never stable, and in a larger cell the defect may not keep it.", "The remaining notes are on the crystal's structure and ground state.", "At its size, the gap in r²SCAN is typically 20 to 40% too narrow, by our tests, and can be under half the real one."]}, "run_times": {"this_property": ["Our DFT code, r²SCAN single point (8 atoms, 75 k-points): 15 s on 4 vCPUs (Intel Xeon).", "Our DFT code, HSE06 single point with band energies (8 atoms, 75 k-points, bands at 1 k-point): 26 s on 16 vCPUs (AMD EPYC).", "Our DFT code, r²SCAN single point with band energies (8 atoms, 5×5×5 k-mesh, bands at 4 k-points): 10 s on 4 vCPUs (AMD EPYC).", "Our DFT code, r²SCAN DFPT Γ-point phonons, permittivity and Born charges with their ground state (8 atoms, 147 k-points, further k-points of its own for the field's response): 79 s on 16 vCPUs (AMD EPYC).", "pydefect, finite-size charge corrections, 7 runs: 2 to 3 s each on 4 vCPUs, summing to 17 s.", "Its runs, timed or not, include those on the perfect crystal, and any on an element, but not those behind its hull of competing phases."]}}